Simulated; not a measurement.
{"formula": "C16H6S6", "space_group": "P2_1/c", "property": "relaxed structure and formation energy", "method": {"name": "r²SCAN+rVV10", "program": "dft", "known_error": "On molecular and organic crystals with hydrogen in our tests, none with a Hubbard U, it put 14 formation energies 0.1 eV per atom below their measured enthalpies, and made volumes 5% too small, on average. Its competing phases and elements may have used any of our builds. Put on one zero, their energies agreed within 0.13 meV per atom in nine of ten, but about one magnetic run in fifty ended in another state."}, "notes": ["The hull is built from a list of measured and predicted phases of these elements, in the same method. Most of those were relaxed by a learned potential and then loosely by DFT, which in a few left the potential's cell as it was.", "The formation energy leaves out zero-point energy, which matters with so much hydrogen.", "The cohesive energy is relative to free atoms, and not to free molecules.", "An organic compound can lie far above the hull and still keep, since its bonds change only over high barriers.", "The groups are judged by their atoms' distances, and leave out bonds to metals.", "A label such as C1 counts that element's sites, in the structure's order.", "The formation energy is relative to graphite, H₂ molecules and orthorhombic S₈.", "Our list of phases has no other structure of this formula, so none was compared.", "In a crystal of molecules, the gap in r²SCAN+rVV10 was typically 35 to 45% narrower than by G₀W₀ in our tests."], "structure": {"cell": {"a": 11.614, "b": 3.864, "c": 17.109, "beta": 112.64}, "sites": [["C", "4e", 0.063, 0.0469, 0.0054], ["C", "4e", 0.118, -0.0039, 0.9448], ["C", "4e", 0.1483, 0.2016, 0.0769], ["C", "4e", 0.206, 0.5917, 0.3357], ["C", "4e", 0.2409, 0.1114, 0.9713], ["C", "4e", 0.2536, 0.6447, 0.272], ["C", "4e", 0.2914, 0.0612, 0.9091], ["C", "4e", 0.3738, 0.5277, 0.2975], ["H", "4e", 0.1351, 0.2214, 0.6335], ["H", "4e", 0.2039, 0.7687, 0.2116], ["H", "4e", 0.4345, 0.5395, 0.2631], ["S", "4e", 0.064, 0.6756, 0.3433], ["S", "4e", 0.2907, 0.2189, 0.5719], ["S", "4e", 0.4301, 0.1419, 0.8986]], "relaxed_in": "r²SCAN+rVV10", "before_relaxation": {"source": "a measured one from the Crystallography Open Database", "space_group": "P2_1/c", "cell": {"a": 11.677, "b": 3.958, "c": 17.262, "beta": 111.81}, "sites": [["C", "4e", 0.0626, 0.0482, 0.0052], ["C", "4e", 0.1194, 0.0022, 0.9448], ["C", "4e", 0.1465, 0.1978, 0.0751], ["C", "4e", 0.2074, 0.5788, 0.3368], ["C", "4e", 0.2392, 0.118, 0.9704], ["C", "4e", 0.2583, 0.6276, 0.2742], ["C", "4e", 0.2912, 0.0704, 0.9084], ["C", "4e", 0.3749, 0.5121, 0.2988], ["H", "4e", 0.131, 0.232, 0.6279], ["H", "4e", 0.2145, 0.7474, 0.2257], ["H", "4e", 0.4216, 0.5212, 0.2654], ["S", "4e", 0.067, 0.6657, 0.3442], ["S", "4e", 0.2873, 0.2176, 0.5698], ["S", "4e", 0.4293, 0.1547, 0.8986]]}}, "values": {"formation_energy_eV_per_atom": 0.165, "energy_above_hull_meV_per_atom": 234, "cohesive_energy_eV_per_atom": 5.4, "band_gap_eV": 2.63, "gap_is_direct": true, "least_direct_gap_eV": 2.63, "density_g_per_cm3": 1.83, "volume_Å3_per_atom": 12.66, "magnetic_order": "none", "covalent_groups_of_non_metals_per_formula_unit": {"C16H6S6": 1}, "dimensions_of_bonding": 0, "is_polar": false, "nearest_neighbours_Å": {"C–H": 1.08, "C–C": 1.37, "C–S": 1.72}, "neighbours": {"C1": "3 C (1 at 1.38, 1 at 1.43 and 1 at 1.45 Å)", "C2, C4, C5 and C7": "2 C at 1.39 to 1.43 Å (112 to 114° apart) and 1 S at 1.72 to 1.74 Å", "C3 and C8": "1 H at 1.08 Å, 1 C at 1.37 to 1.38 Å and 1 S at 1.72 to 1.73 Å (C–C–S 113 to 114°)", "C6": "1 H at 1.08 Å and 2 C at 1.37 and 1.41 Å (C–C–C 111°)", "H1, H2 and H3": "1 C at 1.08 Å", "S1, S2 and S3": "2 C at 1.72 to 1.74 Å (91 to 92° apart)"}, "lowest_mixture_of_other_formulas": [{"formula": "C", "share_of_atoms": 0.518}, {"formula": "CH4", "space_group": "I-43m", "share_of_atoms": 0.268, "formation_energy_eV_per_atom": -0.258, "structure_is_from": "the Materials Project"}, {"formula": "S", "share_of_atoms": 0.214}], "energy_above_that_mixture_meV_per_atom": 234}, "measured": ["Measured at 295 K: a = 11.677 Å, b = 3.958 Å, c = 17.262 Å and β = 111.81° (Organic letters, 2007; COD 1505300). The relaxed volume is 4.3% smaller. In the measured cell, the relaxed fractional coordinates put every atom but H within 0.09 Å of its measured place, and every H within 0.25 Å. A measured place of H is often rough, above all where it was found with X-rays, which hardly see H and put it too near the atom that it is bonded to."], "notes_on_the_results": {"notes": ["DFT reaches this structure both by itself and after a learned potential has taken the relaxation's first steps. No distortion of lower symmetry was looked for, except any that an order of spins or orbitals brings, so the crystal may be unstable against one.", "The strongest bonds, judged by their lengths, form separate C₁₆H₆S₆ groups, and the shortest contact between those is H–H at 2.28 Å. Between atoms other than H it is S–S at 3.40 Å.", "No moments survive from a start with parallel spins.", "The band gap is direct, at the zone-boundary point k = (0.5, 0, 0). Here k is in the reciprocal axes of the conventional cell."]}, "run_times": {"relaxation_and_ground_state": ["The learned potential PET-MAD, first guess at the structure, which DFT may not use (56 atoms): 17 s on 4 vCPUs (Intel Xeon).", "r²SCAN+rVV10 single point, 2 runs (56 atoms, 18 k-points, spin-polarised): 21 to 31 s each on 16 vCPUs (Intel Xeon).", "r²SCAN+rVV10 relaxation, 5 runs (56 atoms): from 9 s (18 k-points, 2 steps) to 42 s (18 k-points, 11 steps) on 16 vCPUs, summing to 98 s.", "r²SCAN+rVV10 single point with band energies, 3 runs (56 atoms, 18 k-points): from 27 s (bands at 39 k-points) to 35 s (bands at 47 k-points) on 16 vCPUs (Intel Xeon), summing to 96 s.", "Together these used 67 vCPU-minutes."]}}